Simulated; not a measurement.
{"molecule": "Zr(SH)4", "what": "How tetrakis(sulfanyl)zirconium ionises, takes up an electron and breaks into ions, in the gas", "formula": "H4S4Zr", "ligands": {"SH": "sulfanyl"}, "about": "Each species is calculated as one molecule in vacuum, in its lowest form found. Molecules are chosen to fill series, and some have never been made.", "series": ["The ions of M(SH)4, in the gas", "The ions of ZrX4, in the gas", "The ions of ZrH₄₋ₙ(SH)ₙ, in the gas", "The ions of Zr(SH)ₙ, in the gas", "Ions by the loss of SH from M(SH)4, in the gas", "Ions by the loss of X from ZrX4, in the gas", "Ions by the loss of SH from Zr(SH)ₙ, in the gas"], "method": {"program": "PySCF 2.15.1, with density fitting. Our own code converges most of its orbitals, by direct minimisation, moves the atoms, and does some of its sums in a faster order.", "structures": "Relaxed in ωB97X-D3(BJ) and def2-TZVP (def2-SVP on C and H past 12 atoms), with core potentials beyond Kr, and with diffuse s and p functions for an anion. Differences of its forces gave the harmonic vibrations. Hirshfeld's charges and spins rest on spherical, spin-restricted Hartree–Fock atoms in their ground configurations, with fractional fillings.", "search": "A neutral's shapes, conformers and spins were searched with the learned potential OrbMol-v2, and then with DFT. Each ion was relaxed in its likely spins, first in def2-SVP, from the neutral's structure, from forms that the potential proposed and, with up to 8 atoms, from stretched and bent ones. It's the lowest form that any start reached, even if its bonds changed. Other isomers weren't searched for, and may lie lower.", "energies": "Differences of single points on those structures, with all electrons and scalar relativity (X2C), in x2c-TZVPPall with diffuse s, p and d functions (on H, x2c-TZVPall with a diffuse s). Each electronic state is the lowest found in ωB97X-D3(BJ), and the other methods start from it. Open shells are unrestricted, and so is a singlet where that was found to lower it. The main method is ωB97M-V, whose VV10 term is added after convergence, and B2GP-PLYP is a double hybrid. Each species has the spin that is lowest in ωB97M-V, unless all three other functionals put another lower. PBE0, and r²SCAN more so, tend to spread a hole or an extra electron too widely, which makes such ions too stable. An anion counts only if it holds its electron, in ωB97M-V and at its own structure, since the energy of one that doesn't depends on the basis.", "CCSD(T)": "On BHandHLYP's determinant of the same state, in x2c-QZVPPall with diffuse s to f functions (on H, x2c-TZVPPall with diffuse s and p). The empty orbitals are cut to the natural ones with fillings over about 10⁻⁴, and MP2 adds the rest. The valence is correlated, with the outer core of groups 1 to 12 and the filled d shell of groups 13 and 14. It isn't extrapolated to a complete basis.", "shared_terms": "Every method's value includes the same spin–orbit shift, from two-component X2C with Boettger's screening, in a split-valence basis, with 30% exact and 70% non-collinear Slater exchange, whose spin part is scaled where a transition metal's spin would otherwise change. In tests that scaling itself lowered a state by up to 0.14 eV (2% of an ionisation energy), and which states had it isn't recorded. The shift can also miss much of a degenerate level's lowering, which matters most in small radicals of heavy metals. Adiabatic values and thresholds are for 0 K, with the same unscaled zero-point energies. Vertical ones have none. An affinity is positive where the anion lies below the neutral.", "neutrals_whose_search_was_refined_in_PBE0-D3(BJ)_in_dft": ["Zr(SH)4", "Zr(SH)3", "SH"]}, "checks_against_measurements": ["On 24 measured vertical ionisation energies of transition metals' compounds (d⁰ and d¹⁰ halides and oxides, metallocenes and two carbonyls), ωB97M-V is off by a mean of 0.22 eV (2.3%), which passes the limit of 5% that was set beforehand, as do its trends. It had no case like this one, so this counts as unchecked.", "On 23 measured adiabatic ionisation energies of transition metals' compounds (small oxides, carbonyls, Cp compounds and three monofluorides), ωB97M-V is off by a mean of 0.22 eV (2.9%), which passes the limit of 5% that was set beforehand, as do its trends. It had no case like this one, so this counts as unchecked.", "On 36 measured adiabatic electron affinities of transition metals' compounds (mostly oxides and carbonyls, with only two halides), ωB97M-V is off by a mean of 0.20 eV (9.8%), which passes the limit of 12% that was set beforehand, as do its trends. It had no case like this one, so this counts as unchecked.", "On 14 measured vertical detachment energies (two thirds of them of metal halides' closed-shell anions), ωB97M-V is off by a mean of 0.13 eV (2.7%), but that is too few to judge. It gave no value for 1 more. Its mean signed error is -2.0%, and its largest is 0.22 eV. Its differences between related molecules are 17% off, and 5 of the 5 that are clearly not zero have the right sign. The other methods' mean errors are PBE0-D3(BJ) 11.1% on 14, r²SCAN-D4 15.0% on 14, B2GP-PLYP-D3(BJ) 5.4% on 14, CCSD(T) 1.2% on 14.", "On 16 measured thresholds of dissociative ionisation (of halomethanes, three hydrides and three carbonyls), ωB97M-V is off by a mean of 0.25 eV (2.1%), which passes the limit of 3% that was set beforehand, as do its trends. It had no case like this one, so this counts as unchecked.", "Vertical affinities and the other thresholds have no check of their own."], "check_of_the_search": "120 of these molecules, of up to 25 atoms, were drawn at random and calculated again from other starts, with twice the search. Of 63 main-group ones, 59 kept their ionisation energies and adiabatic affinity within 0.05 eV (about 0.5% of an ionisation energy), and in 1 a value changed by over 0.2 eV or only one search found the ion. Of 57 with a transition metal, 54 kept their ionisation energies and adiabatic affinity within 0.05 eV (about 0.5% of an ionisation energy), and in none a value changed by over 0.2 eV or only one search found the ion.", "check_in_a_second_code": "Psi4 1.11 repeated ωB97M-V's single points for 56 small molecules drawn at random, from its own first guess and with no search for the electronic state. Of 99 adiabatic ionisation energies and affinities, 88 agree within 0.02 eV (about 0.2% of an ionisation energy, or 1% of an affinity), and 9 differ by over 0.1 eV. In 8 of those Psi4's total energies are the higher, as they would be if it stopped in a higher state. The median difference is 0.3 meV. ", "ionisation": {"vertical_ionisation_energy": {"eV": {"ωB97M-V": 9.92, "PBE0-D3(BJ)": 9.47, "r²SCAN-D4": 9.23, "B2GP-PLYP-D3(BJ)": 9.72, "CCSD(T)": 9.89}, "agreement": "They agree on its sign, and span 0.69 eV (7% of ωB97M-V's).", "of_which_eV": {"spin–orbit": 0.0}}, "adiabatic_ionisation_energy": {"eV": {"ωB97M-V": 9.12, "PBE0-D3(BJ)": 8.89, "r²SCAN-D4": 8.86, "B2GP-PLYP-D3(BJ)": 9.03, "CCSD(T)": 9.17}, "agreement": "They agree on its sign, and span 0.31 eV (3% of ωB97M-V's).", "of_which_eV": {"zero-point": 0.01, "spin–orbit": 0.0}}, "the_ion's_relaxation_from_the_neutral's_structure_in_ωB97M-V_eV": -0.82, "the_orbital_that_is_emptied_in_ωB97M-V": {"percent_on": {"S 3p": 95}, "rms_radius_Å": 2.3, "without_that_electron_it_is_a": "doublet"}}, "attachment": {"vertical_electron_affinity": {"eV": {"ωB97M-V": 1.13, "PBE0-D3(BJ)": 1.07, "r²SCAN-D4": 0.95, "B2GP-PLYP-D3(BJ)": 0.92, "CCSD(T)": 1.01}, "agreement": "They agree on its sign, and span 0.21 eV (19% of ωB97M-V's).", "of_which_eV": {"spin–orbit": 0.0}}, "adiabatic_electron_affinity": {"eV": {"ωB97M-V": 1.71, "PBE0-D3(BJ)": 1.63, "r²SCAN-D4": 1.55, "B2GP-PLYP-D3(BJ)": 1.51, "CCSD(T)": 1.6}, "agreement": "They agree on its sign, and span 0.20 eV (12% of ωB97M-V's).", "of_which_eV": {"zero-point": 0.01, "spin–orbit": 0.0}}, "anion's_vertical_detachment_energy": {"eV": {"ωB97M-V": 2.01, "PBE0-D3(BJ)": 1.95, "r²SCAN-D4": 1.84, "B2GP-PLYP-D3(BJ)": 1.81, "CCSD(T)": 1.88}, "agreement": "They agree on its sign, and span 0.20 eV (10% of ωB97M-V's).", "of_which_eV": {"spin–orbit": 0.0}}, "the_ion's_relaxation_from_the_neutral's_structure_in_ωB97M-V_eV": -0.57, "the_extra_electron's_orbital_in_the_relaxed_anion_in_ωB97M-V": {"percent_on": {"Zr 4d": 81, "H 1s": 8, "beyond the free atoms' filled and partly filled shells": 7}, "rms_radius_Å": 1.7, "without_that_electron_it_is_a": "singlet"}}, "breaking": {"a_threshold_is": "The least energy that an electron has to bring, for two parts at rest in their lowest forms. An ion can appear later than that, since no barrier or rate of breaking is calculated, and attachment happens only at the molecule's resonances, which aren't calculated either. A negative threshold means that the step gives out energy. To break a bond into neutrals or an ion pair, an electron usually has to excite the molecule first, which can take several eV more than the energy given. Only the breaks that are listed were calculated, and another, such as one within a ligand or the loss of H2 or HX, may need less.", "breaks": [{"parts": [{"species": "Zr(SH)3", "name": "tris(sulfanyl)zirconium", "spins": {"Zr(SH)3": "doublet", "Zr(SH)3⁺": "singlet", "Zr(SH)3⁻": "singlet"}, "in_ωB97M-V_eV": {"adiabatic ionisation energy": 7.05, "adiabatic electron affinity, to Zr(SH)3⁻ (rearranged)": 3.29}, "notes": ["Zr(SH)3⁻ has 1 stretched or broken S–H bond (3.35 Å) and 1 new Zr–H contact at a bonding distance (1.89 Å).", "In the search's def2-SVP, the lowest form with the neutral's bonds is a triplet 2.2 eV higher, which may not be a minimum."]}, {"species": "SH", "name": "sulfanyl radical", "spins": {"SH": "doublet", "SH⁺": "triplet", "SH⁻": "singlet"}, "in_ωB97M-V_eV": {"adiabatic ionisation energy": 10.39, "adiabatic electron affinity": 2.27}}], "thresholds": [{"bond dissociation energy at 0 K": "Zr(SH)4 → Zr(SH)3 + SH", "eV": {"ωB97M-V": 3.77, "PBE0-D3(BJ)": 3.8, "r²SCAN-D4": 3.79, "B2GP-PLYP-D3(BJ)": 3.92, "CCSD(T)": 3.82}, "agreement": "They agree on its sign, and span 0.15 eV (4% of ωB97M-V's).", "of_which_eV": {"zero-point": -0.1, "spin–orbit": -0.02}}, {"dissociative ionisation": "e⁻ + Zr(SH)4 → Zr(SH)3⁺ + SH + 2 e⁻", "eV": {"ωB97M-V": 10.82, "PBE0-D3(BJ)": 10.75, "r²SCAN-D4": 10.72, "B2GP-PLYP-D3(BJ)": 10.83, "CCSD(T)": 10.84}, "agreement": "They agree on its sign, and span 0.12 eV (1% of ωB97M-V's).", "of_which_eV": {"zero-point": -0.07, "spin–orbit": -0.02}, "dissociation_energy_of_Zr(SH)4⁺_into_these_in_ωB97M-V_eV": 1.7}, {"dissociative ionisation": "e⁻ + Zr(SH)4 → Zr(SH)3 + SH⁺ + 2 e⁻", "eV": {"ωB97M-V": 14.16, "PBE0-D3(BJ)": 14.15, "r²SCAN-D4": 14.16, "B2GP-PLYP-D3(BJ)": 14.21, "CCSD(T)": 14.17}, "agreement": "They agree on its sign, and span 0.06 eV (0% of ωB97M-V's).", "of_which_eV": {"zero-point": -0.11, "spin–orbit": 0.0}, "dissociation_energy_of_Zr(SH)4⁺_into_these_in_ωB97M-V_eV": 5.04}, {"dissociative attachment": "e⁻ + Zr(SH)4 → Zr(SH)3⁻ (rearranged) + SH", "eV": {"ωB97M-V": 0.47, "PBE0-D3(BJ)": 0.59, "r²SCAN-D4": 0.53, "B2GP-PLYP-D3(BJ)": 0.5, "CCSD(T)": 0.37}, "agreement": "They agree on its sign, and span 0.22 eV (47% of ωB97M-V's).", "of_which_eV": {"zero-point": -0.12, "spin–orbit": -0.02}, "dissociation_energy_of_Zr(SH)4⁻_into_these_in_ωB97M-V_eV": 2.18}, {"dissociative attachment": "e⁻ + Zr(SH)4 → Zr(SH)3 + SH⁻", "eV": {"ωB97M-V": 1.5, "PBE0-D3(BJ)": 1.6, "r²SCAN-D4": 1.58, "B2GP-PLYP-D3(BJ)": 1.74, "CCSD(T)": 1.58}, "agreement": "They agree on its sign, and span 0.24 eV (16% of ωB97M-V's).", "of_which_eV": {"zero-point": -0.1, "spin–orbit": 0.0}, "dissociation_energy_of_Zr(SH)4⁻_into_these_in_ωB97M-V_eV": 3.21}, {"ion pair": "e⁻ + Zr(SH)4 → Zr(SH)3⁺ + SH⁻ + e⁻", "eV": {"ωB97M-V": 8.55, "PBE0-D3(BJ)": 8.56, "r²SCAN-D4": 8.51, "B2GP-PLYP-D3(BJ)": 8.65, "CCSD(T)": 8.59}, "agreement": "They agree on its sign, and span 0.14 eV (2% of ωB97M-V's).", "of_which_eV": {"zero-point": -0.07, "spin–orbit": 0.0}}]}], "notes": ["In ωB97M-V the lowest dissociative ionisation here is e⁻ + Zr(SH)4 → Zr(SH)3⁺ + SH + 2 e⁻, at 10.82 eV. It's the lowest in the other methods too.", "In ωB97M-V the lowest dissociative attachment here is e⁻ + Zr(SH)4 → Zr(SH)3⁻ (rearranged) + SH, at 0.47 eV. It's the lowest in the other methods too.", "Of the thresholds given, the lowest whose ion keeps its own bonds is e⁻ + Zr(SH)4 → Zr(SH)3 + SH⁻, at 1.50 eV."]}, "structures": [{"species": "Zr(SH)4", "spin": "singlet", "in_ωB97X-D3(BJ)": {"parts": [{"part": "Zr", "count": 1, "Hirshfeld_charge_e": 0.5}, {"part": "SH", "count": 4, "distances_Å": {"Zr–S": 2.41}, "Hirshfeld_charge_e": -0.12}], "angles_degrees": {"S–Zr–S": [109, 110]}, "zero_point_energy_eV": 0.964, "atoms_Å": "Zr 0.000 0.000 0.000; S -1.655 1.750 0.057; H -0.687 2.595 0.459; S -0.926 -1.922 -1.120; H -1.705 -2.122 -0.040; S 1.953 0.749 -1.197; H 1.136 1.195 -2.170; S 0.622 -0.579 2.255; H 1.265 -1.653 1.758"}}, {"species": "Zr(SH)4⁺", "spin": "doublet", "⟨S²⟩_in_ωB97M-V": 0.76, "starts_relaxed": {"by the learned potential": 34, "by DFT": 3}, "in_ωB97X-D3(BJ)": {"parts": [{"part": "Zr", "count": 1, "Hirshfeld_charge_e": 0.64, "Hirshfeld_spin": -0.02}, {"part": "SH", "count": 2, "distances_Å": {"Zr–S": 2.363}, "Hirshfeld_charge_e": 0.01, "Hirshfeld_spin": 0.01}, {"part": "SH", "count": 2, "distances_Å": {"Zr–S": 2.478}, "Hirshfeld_charge_e": 0.17, "Hirshfeld_spin": 0.49}], "angles_degrees": {"S–Zr–S": [71, 112, 113, 114, 115, 121]}, "zero_point_energy_eV": 0.978, "atoms_Å": "Zr 0.000 0.000 0.000; S -1.676 1.634 0.327; H -0.951 2.600 -0.272; S -0.823 -2.311 -0.345; H -2.006 -2.090 0.260; S 1.953 0.495 -1.236; H 1.556 1.753 -1.512; S 0.420 -1.306 2.066; H 1.562 -1.855 1.610"}}, {"species": "Zr(SH)4⁻", "spin": "doublet", "⟨S²⟩_in_ωB97M-V": 0.75, "starts_relaxed": {"by the learned potential": 34, "by DFT": 3}, "in_ωB97X-D3(BJ)": {"parts": [{"part": "Zr", "count": 1, "Hirshfeld_charge_e": 0.29, "Hirshfeld_spin": 0.77}, {"part": "SH", "count": 3, "distances_Å": {"Zr–S": 2.481}, "Hirshfeld_charge_e": -0.32, "Hirshfeld_spin": 0.06}, {"part": "SH", "count": 1, "distances_Å": {"Zr–S": 2.502}, "Hirshfeld_charge_e": -0.33, "Hirshfeld_spin": 0.06}], "angles_degrees": {"S–Zr–S": [104, 109, 111]}, "zero_point_energy_eV": 0.952, "atoms_Å": "Zr 0.000 0.000 0.000; S -1.679 1.813 0.212; H -0.955 2.674 0.948; S -0.997 -1.889 -1.264; H 0.047 -2.734 -1.222; S 2.059 0.825 -1.113; H 1.547 1.189 -2.301; S 0.787 -0.749 2.253; H 2.083 -0.474 2.039"}}], "run_times": ["ωB97X-D3(BJ) relaxations of a neutral species, with its vibrations, and its single points in four functionals and with spin–orbit coupling, and its ions at that structure, its Hartree–Fock orbitals and its dipole in small fields, in PySCF (9 atoms): 671 s on 8 vCPUs (AMD EPYC).", "CCSD(T) in a quadruple-zeta basis, in PySCF, 12 runs (7 to 9 atoms): 109 to 4,939 s each on 16 vCPUs (AMD EPYC, Intel Xeon).", "search over the ions' shapes, conformers and spins, with the learned potential OrbMol-v2, 2 runs (7 to 9 atoms): 45 to 61 s each on 4 vCPUs (AMD EPYC).", "ωB97X-D3(BJ) relaxations of a cation, with its vibrations, and its single points in four functionals and with spin–orbit coupling, in PySCF (9 atoms): 730 s on 8 vCPUs (AMD EPYC).", "ωB97X-D3(BJ) relaxations of an anion, with its vibrations, and its single points in four functionals and with spin–orbit coupling, in PySCF (9 atoms): 1,091 s on 8 vCPUs (AMD EPYC).", "ωB97X-D3(BJ) relaxations of a neutral species, with its vibrations, and its single points in four functionals and with spin–orbit coupling, and its ions at that structure, its Hartree–Fock orbitals and its dipole in small fields, in PySCF, 2 runs (2 to 7 atoms): 40 to 798 s each on 4 vCPUs (AMD EPYC).", "ωB97X-D3(BJ) relaxations of a cation, with its vibrations, and its single points in four functionals and with spin–orbit coupling, in PySCF, 2 runs (2 to 7 atoms): 25 to 929 s each on 4 vCPUs (AMD EPYC).", "ωB97X-D3(BJ) relaxations of an anion, with its vibrations, and its single points in four functionals and with spin–orbit coupling, in PySCF, 2 runs (2 to 7 atoms): 28 to 1,190 s each on 4 vCPUs (AMD EPYC).", "CCSD(T) in a quadruple-zeta basis, in PySCF, 3 runs (2 atoms): 8 to 18 s each on 4 vCPUs (AMD EPYC)."]}